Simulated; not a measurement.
{"formula": "CuMgCr4Se8", "space_group": "F-43m", "property": "electric field gradients and quadrupole couplings", "method": {"name": "r²SCAN", "program": "dft", "known_error": "In our tests on 74 crystals, none a known magnet or with a U, 83 quadrupole couplings lay typically 10% from the measured ones, but small ones can be far off, and in four salts with nearly degenerate d orbitals Fe's Mössbauer splittings were mostly 1.6 to 3 times too large."}, "notes": ["The gradients are for atoms at rest. Vzz is the tensor's principal value of largest size. A coupling is the size of eQVzz/h, for the isotope's tabulated quadrupole moment Q (Stone, IAEA, INDC(NDS)-0833, 2021). A site's number counts its element's sites in the structure's order.", "The gradients are those of the magnetic state, whose order, uneven filling of the orbitals or slight distortion can give a site a gradient or an asymmetry that the structure's symmetry forbids. Where it makes a site's atoms differ, the largest is given. An NQR line leaves out the hyperfine field of that order, which would split it.", "The remaining notes are on the crystal's structure and ground state.", "Without a U, r²SCAN can turn an insulating sulfide or selenide with moments into a metal, as r²SCAN did GaV₄S₈ in our tests, though most such metals had no gap in HSE06 either.", "r²SCAN can give a metal moments that are too large, or that the real one lacks, and can choose the wrong order."], "caution": "Some of these results are doubtful; see the notes after them.", "values": {"sites": {"Cu": {"Vzz_1e21_V_per_m2": 0.0}, "Mg": {"Vzz_1e21_V_per_m2": 0.0}, "Cr": {"Vzz_1e21_V_per_m2": -0.61, "asymmetry": 0.0, "Vzz_axis": "along ⟨111⟩", "isotope": "53Cr", "quadrupole_coupling_size_MHz": 2.21, "highest_NQR_line_MHz": 1.11}, "Se1": {"Vzz_1e21_V_per_m2": -2.16, "asymmetry": 0.0}, "Se2": {"Vzz_1e21_V_per_m2": 3.26, "asymmetry": 0.0}}}, "structure": {"cell": {"a": 10.555}, "sites": [["Cu", "4a", 0, 0, 0], ["Mg", "4c", 0.25, 0.25, 0.25], ["Cr", "16e", 0.6263, 0.6263, 0.6263], ["Se", "16e", 0.3872, 0.3872, 0.3872], ["Se", "16e", 0.8674, 0.8674, 0.8674]], "relaxed_in": "r²SCAN", "starting_structure": "a calculated one, made by putting other elements into a structure from the Materials Project or the Crystallography Open Database and relaxing it with the learned potential PET-OMat"}, "ground_state": {"method": "r²SCAN", "program": "dft", "energy_above_hull_meV_per_atom": 16, "magnetic_order": "ferromagnetic"}, "notes_on_the_results": {"notes": ["Among the atoms of Cr, Vzz lies along 4 different directions.", "By Löwdin's projections, Cr's d orbitals hold 4.72 electrons, and dxy + dx²−y² − (dxz + dyz)/2 − dz² is −0.02, with z along the axis of Vzz. These counts move charge from anions to cations, so they compare only between sites with like neighbours, and to about 0.03 electron. A positive imbalance makes Vzz more positive, but uneven p orbitals, which aren't counted, often outweigh it.", "At Se1 and Se2, a coarser mesh of k-points may change the gradient by up to a quarter, or by 0.04 × 10²¹ V/m² where it is small.", "The remaining notes are on the crystal's structure and ground state.", "The ground state's Fermi level lies about 0.3 eV below a gap of about 0.8 eV, with 1 hole between them for every 14 atoms."]}, "run_times": {"this_property": ["r²SCAN single point with electric field gradients, 2 runs (14 atoms, spin-polarised): 41 s (7×7×7 k-mesh) and 43 s (9×9×9 k-mesh) on 16 vCPUs (AMD EPYC).", "r²SCAN single point (14 atoms, 8×8×8 k-mesh, spin-polarised): 44 s on 16 vCPUs (AMD EPYC).", "Together these used 34 vCPU-minutes."]}}